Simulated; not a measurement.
{"formula": "MgCr2O4", "space_group": "Cmcm", "property": "band gap", "method": {"name": "HSE06, without phonons or spin–orbit coupling", "program": "dft", "known_error": "In our tests on 44 magnetic insulators of 3d metals, HSE06 missed the measured gap, mostly an edge of absorption, by 0.7 eV on average, and was usually too wide."}, "notes": ["Whether the gap is direct is judged in the zone of the magnetic cell, which is twice as large as the crystal's primitive cell and folds its bands.", "Excitations within a partly filled d shell can absorb light far below this gap.", "The remaining notes are on the crystal's structure and ground state.", "A real form can lie above another if it is made at high pressure or temperature. DFT can also misrank two forms, as r²SCAN puts rutile above anatase, and hcp Co above bcc.", "r²SCAN+U can choose the wrong magnetic order, or give one to a crystal that really has none."], "caution": "The crystal's structure or ground state is in some doubt; see the notes after the results.", "values": {"band_gap_eV": 4.42, "gap_type": "indirect", "least_direct_gap_eV": 4.52, "sizes_of_the_largest_moments_within_atomic_spheres_μB": {"Cr": 2.41}}, "measured": ["Measured on MgCr2O4 (Fd-3m): band gap 3.47 eV (nanostructure, UV-vis absorbance).", "Measured on MgCr2O4 (Fd-3m): band gap 3.1 eV (nanostructure).", "Measured on MgCr2O4 (Fd-3m): optical gap 1.95 eV (nanostructure, diffuse reflectance).", "Measured on MgCr2O4 (I41/amd): ordered moment 1.94 μB (for Cr, neutron diffraction).", "Measured on MgCr2O4 (I41/amd): ordered moment 2.08 μB (for Cr, neutron diffraction)."], "structure": {"cell": {"a": 2.839, "b": 9.535, "c": 9.691}, "sites": [["Mg", "4c", 0, 0.1121, 0.25], ["Cr", "8f", 0, 0.367, 0.0719], ["O", "4a", 0, 0, 0], ["O", "4c", 0, 0.4617, 0.25], ["O", "8f", 0, 0.2718, 0.6142]], "relaxed_in": "r²SCAN+U (U = 1 eV on Cr)", "starting_structure": "a calculated one from the Materials Project"}, "ground_state": {"method": "r²SCAN+U", "program": "dft", "energy_above_hull_meV_per_atom": 97, "band_gap_eV": 2.9, "magnetic_order": "antiferromagnetic"}, "notes_on_the_results": {"notes": ["The remaining notes are on the crystal's structure and ground state.", "The crystal lies 97 meV per atom above another structure of this formula, a measured one (COD 1543900) in space group Fd-3m.", "In rougher runs, whose k-points may differ, another magnetic order has nearly the lowest one's energy, and a gap in r²SCAN+U that is about 0.4 eV narrower."]}, "run_times": {"this_property": ["HSE06 single point with band energies (28 atoms, 40 k-points, bands at 9 k-points, spin-polarised): 87 s on 16 vCPUs (AMD EPYC)."]}}